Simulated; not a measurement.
{"formula": "LaYGaSi", "space_group": "Amm2", "property": "optical response and colour of a metal", "method": {"name": "r²SCAN", "program": "dft", "known_error": "In our tests on 21 metals, its reflectance near 633 nm missed the measured one by 4 percentage points in the median, but by 19 to 28 in copper, TiN and AuAl₂, and in an earlier test by 38 in VN."}, "notes": ["The spectrum is that of independent particles, without local fields or spin–orbit coupling. The free electrons' damping isn't calculated, but taken as 0.1 eV. The transitions between bands are smeared by 0.1 eV, and their lifetimes, which would smooth peaks and dips, are left out.", "A reflectance is a flat surface's at normal incidence, and the colour is that of its mirror reflection in daylight. They and ε are means over polarisations. The film is free-standing and has that mean ε, and the sunlight is AM1.5G. The sphere is far smaller than the wavelength, and a value for a range is a mean over photon energy.", "These are the figures of the magnetic order that is given, and can change much with that order. The plasma energy and colour can be far off if the moments are false. r²SCAN misplaces the f levels of La, so the transitions from or to them are unreliable.", "The lowest plasmon is taken as the first energy at which ε₁ rises through zero with an ε₂ under 2, or under 5 if that zero is sharp. The strongest peak of energy loss can lie far higher. Over 8 eV ε₁ often grazes zero, so the plasmon can be many eV wide, and another zero could have counted. Its energy hasn't been tested against measurement."], "caution": "The crystal's structure or ground state is in some doubt; see the notes after the results.", "values": {"unscreened_plasma_energy_of_free_electrons_eV": 2.88, "least_unscreened_plasma_energy_over_polarisations_eV": 2.03, "polarisation_of_plasmon_and_onset": "along a", "lowest_plasmon_eV": 13.22, "interband_onset_eV": null, "reflectance_percent": {"450 nm": 48, "550 nm": 45, "633 nm": 47, "650 nm": 47}, "permittivity_at_633_nm": {"ε1": 7.7, "ε2": 18}, "interband_ε2": {"0.5 eV": 27, "0.75 eV": 17, "1 eV": 17, "1.25 eV": 18, "1.5 eV": 15, "2 eV": 17, "3 eV": 15, "5 eV": 8.0}, "colour_CIELAB": {"L*": 73, "a*": 2, "b*": -2, "C*": 3}, "sunlight_absorbed_by_an_opaque_piece_percent": 53, "daylight_through_a_10_nm_film_percent": 27, "width_of_hyperbolic_range_eV": 0.0, "absorption_of_a_small_sphere_in_water_um2_per_um3": {"400 to 700 nm": 13, "700 to 1350 nm": 5.5}, "mean_interband_ε2_from_800_to_2500_nm": 18}, "structure": {"cell": {"a": 4.038, "b": 4.435, "c": 11.164}, "sites": [["La", "2a", 0, 0, 0], ["Y", "2b", 0.5, 0, 0.2807], ["Ga", "2b", 0.5, 0, 0.5777], ["Si", "2a", 0, 0, 0.7174]], "relaxed_in": "r²SCAN", "starting_structure": "a calculated one from the Alexandria database"}, "ground_state": {"method": "r²SCAN", "program": "dft", "energy_above_hull_meV_per_atom": 31, "magnetic_order": "ferromagnetic", "kind_of_order_is_decided_in_this_method": false}, "notes_on_the_results": {"notes": ["The free electrons' plasma energy is 2.88 eV (3.8 along a, 2.0 along b and 2.4 along c). The plasmon is given for light polarised along a, where the crystal conducts best. That polarisation's ε₁ first rises through zero at 0.86 eV, but with an ε₂ of 16 that is too damped to count as a plasmon. The lowest zero that is sharp, or has little loss, is the plasmon at 13.22 eV.", "For light polarised along a, the ε₂ of the transitions between bands is already over 1 at 0.3 eV, the lowest energy that is looked at, so no onset is given. A clear window, in which it stays under 1 just above the plasmon, is looked for only where the plasmon lies under 5 eV.", "At 633 nm, depending on the polarisation, it reflects 49% along a, 46% along b and 46% along c, a contrast of 3 points.", "The absorption of a small sphere of it in water has no strong, clear peak between 0.5 and 5 eV, but rises to 59 μm² per μm³ by 5 eV. The sphere's plasmon needs ε₁ near −3.5 and a small ε₂.", "From 3.61 eV to 4.51 eV, ε₁ is negative for one polarisation and positive for another, and that is the widest of several such stretches. But to count as hyperbolic it has to be larger in size than ε₂ in both, and no such range is 0.05 eV wide. Within that stretch it comes nearest at 3.96 eV, where ε is −2.3 + 8.6i along a, 2.0 + 9.6i along b and 0.14 + 9.9i along c.", "The remaining notes are on the crystal's structure and ground state.", "The magnetic order is undecided, since a rougher run with opposed spins, which are slight within the atomic spheres, ended near or below parallel spins and wasn't followed up. DFT often gives a metal weak moments that the real one lacks, so this one's may not be real."]}, "run_times": {"this_property": ["r²SCAN single point with independent-particle optics (4 atoms, 2,160 k-points, 1,080-point k-mesh for the optics, 67 bands, k·p interpolation between the k-points, spin-polarised): 60 s on 16 vCPUs (AMD EPYC)."]}}